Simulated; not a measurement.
{"formula": "Y6CoIn2", "space_group": "Fm-3m", "property": "relaxed structure and formation energy", "method": {"name": "r²SCAN", "program": "dft", "known_error": "On magnetic metals in our tests, it missed measured formation enthalpies by 0.08 eV per atom and volumes by 2% on average. Its competing phases and elements may have used any of our builds. Put on one zero, their energies agreed within 0.13 meV per atom in nine of ten, but about one magnetic run in fifty ended in another state."}, "notes": ["A learned potential took the relaxation's first steps, and DFT finished it. No distortion of lower symmetry was looked for, except any that an order of spins or orbitals brings, so the crystal may be unstable against one.", "The hull is built from a list of measured and predicted phases of these elements, in the same method. Most of those were relaxed by a learned potential and then loosely by DFT, which in a few left the potential's cell as it was.", "In our tests the cohesive energies of 22 transition metals missed by 0.4 eV per atom on average, and a compound carries its elements' errors in proportion.", "The states at the Fermi level are averaged over about 0.1 eV.", "The formation energy is relative to hcp Y (ferromagnetic in r²SCAN, unlike the real metal; the moments lower that metal by about 40 meV per Y atom), ferromagnetic fcc Co (lower in r²SCAN than its usual form) and tetragonal In.", "Our list of phases has no other structure of this formula, so none was compared.", "r²SCAN puts the magnetic metals Cr, Fe and Co too low in energy beside many of their compounds, so one that has been made can seem unstable, most of all where that element is among its competing phases. In our tests, the formation energies of CoSb, Co₂P, Zr₂Co, HfCo₂, FeGe, FeSi and Cr₃Si lay about 0.1 to 0.2 eV per atom above measured ones, but those of Pt's alloys with Cr or Fe (CrPt₃, FePt, FePt₃ and Fe₃Pt) lay about as far below.", "r²SCAN can give a metal moments that are too large, or that the real one lacks, and can choose the wrong order."], "caution": "Some of these results are doubtful; see the notes after them.", "values": {"formation_energy_eV_per_atom": -0.287, "energy_above_hull_meV_per_atom": 104, "cohesive_energy_eV_per_atom": 4.09, "band_gap_eV": 0.0, "states_at_fermi_level_per_eV_per_atom": 0.77, "unenhanced_sommerfeld_coefficient_mJ_per_K2_per_mol_of_atoms": 1.81, "density_g_per_cm3": 5.38, "volume_Å3_per_atom": 28.2, "magnetic_order": "ferrimagnetic", "kind_of_order_is_decided_in_this_method": false, "net_moment_μB_per_formula_unit": 2.21, "dimensions_of_bonding": 3, "is_polar": false, "nearest_neighbours_Å": {"Y–Co": 2.53, "Y–In": 3.55}, "neighbours": {"Y": "1 Co at 2.53 Å, 8 Y (4 at 3.53 and 4 at 3.58 Å) and 4 In at 3.55 Å", "Co": "6 Y at 2.53 Å [octahedron]", "In": "12 Y at 3.55 Å [cuboctahedron]"}, "lowest_mixture_of_other_formulas": [{"formula": "Y8CoIn3", "space_group": "P6_3mc", "share_of_atoms": 0.857, "formation_energy_eV_per_atom": -0.428, "structure_is_from": "the Materials Project"}, {"formula": "Y12Co5In", "space_group": "Immm", "share_of_atoms": 0.143, "formation_energy_eV_per_atom": -0.167, "structure_is_from": "Alexandria"}], "energy_above_that_mixture_meV_per_atom": 104}, "structure": {"cell": {"a": 10.05}, "sites": [["Y", "24e", 0.2519, 0, 0], ["Co", "4a", 0, 0, 0], ["In", "8c", 0.25, 0.25, 0.25]], "relaxed_in": "r²SCAN", "before_relaxation": {"source": "a calculated one from the Alexandria database", "space_group": "Fm-3m", "cell": {"a": 10.043}, "sites": [["Y", "24e", 0.2534, 0, 0], ["Co", "4a", 0, 0, 0], ["In", "8c", 0.25, 0.25, 0.25]]}}, "notes_on_the_results": {"notes": ["The magnetic order is undecided, since the lowest states are too close to rank with confidence."]}, "run_times": {"relaxation_and_ground_state": ["The learned potential PET-OMat, first guess at the structure, which DFT may not use (9 atoms): 6 s on 4 vCPUs (AMD EPYC).", "r²SCAN single point, 7 runs: from 7 s (9 atoms, 5×5×5 k-mesh, light settings) to 41 s (9 atoms, 8×8×8 k-mesh, spin-polarised) on 4 vCPUs (Intel Xeon), summing to 3.0 min.", "r²SCAN single point, 4 runs (spin-polarised): from 10 s (18 atoms, 64 k-points, light settings) to 2.6 min (36 atoms, 128 k-points) on 16 vCPUs (Intel Xeon), summing to 4.9 min.", "r²SCAN relaxation, 3 runs (spin-polarised, 4 steps): from 16 s (18 atoms, 108 k-points) to 67 s (36 atoms, 36 k-points) on 16 vCPUs (Intel Xeon), summing to 1.7 min.", "r²SCAN single point with band energies (9 atoms, 8×8×8 k-mesh, bands at 45 k-points, spin-polarised): 26 s on 16 vCPUs (Intel Xeon).", "Together these used 2.1 vCPU-hours."]}}